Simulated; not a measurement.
{"formula": "ScSI", "space_group": "Pmmn", "property": "an insulator's quasiparticle gap, as photoemission measures it", "method": {"name": "G₀W₀, starting from the crystal as relaxed in r²SCAN+rVV10", "program": "dft", "settings": {"start": "r²SCAN"}, "as_run": ["G₀W₀ from r²SCAN, by the DFT code, on the structure that r²SCAN+rVV10 relaxed in the DFT code, with the screening's full dependence on frequency and without spin–orbit coupling or phonons."], "by_quantity": ["band gap, least direct gap: G₀W₀ from r²SCAN"], "in_general": "One step of many-body perturbation theory corrects a starting functional's band edges for screened exchange and correlation. Excitons, phonons and spin–orbit coupling, which usually lower absorption edges, are left out. Started from r²SCAN it averaged 0.1 eV above 24 simple solids' measured gaps, and started from HSE06 0.3, scattering by 0.2. From r²SCAN, shallow filled d levels left gaps too narrow, by 1.4 eV in CuCl and 0.5 in ZnO, probably partly because our basis is incomplete. The DFT code calculates the quasiparticle levels. Our own scripts extrapolate them in plane waves and k-points, interpolate the corrections onto the crystal's denser bands, and for heavy atoms may estimate spin–orbit coupling from its effect in r²SCAN."}, "notes": ["G₀W₀ from r²SCAN, by the DFT code, on the structure that r²SCAN+rVV10 relaxed in the DFT code, with the screening's full dependence on frequency and without spin–orbit coupling or phonons."], "caution": "Some of these results are doubtful; see the notes after them.", "values": {"band_gap_by_G₀W₀_from_r²SCAN_in_eV": 3.37, "least_direct_gap_by_G₀W₀_from_r²SCAN_in_eV": 3.47, "excess_of_the_least_direct_gap_over_the_band_gap_by_G₀W₀_from_r²SCAN_in_eV": 0.09}, "structure": {"origin_choice": 2, "cell": {"a": 3.901, "b": 5.07, "c": 8.939}, "sites": [["Sc", "2a", 0.25, 0.25, 0.1122], ["S", "2b", 0.25, 0.75, 0.0767], ["I", "2b", 0.25, 0.75, 0.6512]], "relaxed_in": "r²SCAN+rVV10", "starting_structure": "a calculated one, made by putting other elements into a structure from the Materials Project or the Crystallography Open Database and relaxing it with the learned potential PET-OMat"}, "notes_on_the_results": {"notes": ["Band gap by G₀W₀: 3.37 eV, indirect, from Γ to a point near k = (0.25, 0.03, 0.49). The least direct gap is 3.47 eV, at Γ. Here k is in the reciprocal axes of the conventional cell.", "In r²SCAN without rVV10, G₀W₀'s two edge states lie 2.01 eV apart. With bare exact exchange in place of r²SCAN's exchange and correlation they would lie 10.0 eV apart, so screening takes back 6.7 eV. The quasiparticles' weights Z are 0.77 at the top and 0.74 at the bottom.", "Convergence: 48 k-points, with the screening and the empty bands cut off at 100 eV, give an unconverged 3.38 eV. Extrapolating the mesh, from 24 and 48 points, changes that by −0.01 eV. Extrapolating the basis, by runs with harder PAW files and cutoffs of up to 260 eV on a coarser mesh, and by a remainder that is fitted to higher cutoffs in small cells, changes it by 0.00 eV. An edge lies between the mesh's points, where the correction is interpolated. The numerical error is about ±0.06 eV, mostly from the basis.", "Spin–orbit coupling narrows r²SCAN's gap by 0.15 eV, and with its effect on each edge G₀W₀ would give about 3.22 eV."], "on_the_method": {"caveats": ["An edge lies between the mesh's points, where the correction is interpolated. The numerical error is about ±0.06 eV, mostly from the basis."], "uncertainty_of_the_calculation": {"band gap": "0.06 eV"}}}, "run_times": {"this_calculation": ["G₀W₀@r²SCAN quasiparticle energies with their ground state, 6 runs (6 atoms): from 13 s (4 k-points, 435 bands, 100 eV screening cutoff) to 72 s (48 k-points, 435 bands, 100 eV screening cutoff) on 4 vCPUs (AMD EPYC), summing to 3.9 min.", "r²SCAN+rVV10 single point with band energies, 2 runs (6 atoms, 60 k-points): 4 s (bands at 18 k-points) and 4 s (bands at 1 k-point) on 4 vCPUs.", "r²SCAN single point, 2 runs (6 atoms): 3 s (60 k-points) and 10 s (210 k-points) on 4 vCPUs.", "r²SCAN single point with band energies (6 atoms, 60 k-points, bands at 85 k-points): 4 s on 16 vCPUs (AMD EPYC).", "r²SCAN single point with band energies, 3 runs (6 atoms, 60 k-points): from 5 s (bands at 27 k-points) to 7 s (bands at 55 k-points) on 4 vCPUs (Intel Xeon 6975P-C), summing to 17 s.", "r²SCAN+SOC single point with band energies (6 atoms, 60 k-points, with a search for the band edges over many further k-points): 8 s on 4 vCPUs (AMD EPYC 9R45).", "Together these used 20 vCPU-minutes."]}}